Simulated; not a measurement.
{"formula": "MoS2", "space_group": "P6_3/mmc", "property": "a dopant's or impurity's charge states, levels and formation energy", "of": {"defect": "interstitial Ti"}, "series": ["Guests between the atoms in MoS2 (P6_3/mmc)", "Ti between the atoms in different crystals"], "results": {"r²SCAN+rVV10": {"method": {"name": "r²SCAN+rVV10 supercell at one k-point, searched from several starting structures in PBEsol, corrected for its size, and set against HSE06's band edges, with the energies of the states that are stable or nearly so from a larger supercell of 114 atoms at four k-points", "program": "VASP 6.6.1 for the supercells and the alignment of the band edges, and our DFT code for the host's permittivities, gap in HSE06 and competing phases, with our own scripts for the search, the relaxations and the size correction", "known_error": "As it's run here, against 10 measured levels of interstitials (all in Si or Ge), this method was 0.08 eV off on average, or 7% of the gap (18% at worst), where guessing mid-gap is 27% off. Any that it didn't find in the gap (2) count as at its edge. That passed our mark. The tests of the method as it's run here weren't blind: the calculation, and our rules for which values count, were refined after results on those cases had been seen, though nothing was fitted to them. Formation energies were checked only for 8 interstitial 3d metals in Si, and were 0.43 eV (16%) from measured ones on average, and mostly too low.", "formation_energies": "They are VASP's, all lowered by 0.12 eV, which is our DFT code's difference from it on single points at a charge of +2, each with its own elements. That is because VASP's PAW files here are lighter."}, "values": {"host_band_gap_in_HSE06_eV": 1.48, "stable_charges": null, "transition_levels": [{"charges": "+2/+1", "above_valence_band_eV": 0.9, "below_conduction_band_eV": 0.58}, {"charges": "+1/0", "above_valence_band_eV": null, "below_conduction_band_eV": null}], "formation_energy_with_fermi_level_at_valence_band_top_eV": {"+3": 1.28, "+2": 1.07, "+1": 1.97, "0": null, "-1": 4.97}, "formation_energy_with_fermi_level_in_mid_gap_eV": null, "growth_for_these_energies": {"favours_the_defect": "most", "chemical_potentials_from_elements_at_0_K_eV": {"Ti": -1.96}, "in_equilibrium_with": ["elemental Mo", "solid Ti₂S₃ (structure by analogy)"]}, "unpaired_electrons": {"+2": 2, "+1": 3, "0": null}, "capture_of_a_carrier": {"check_of_the_relaxation_energy": {"method": "r²SCAN+rVV10 in VASP, on its own structures, corrected for each cell's size", "in_the_first_supercell_at_one_k_point_eV": 0.08, "in_114_atoms_with_four_k_points_eV": 0.08}, "charge_before": 1, "captures": "hole", "zero_phonon_line_eV": 0.9, "relaxation_energy_eV": 0.08, "mean_phonon_energy_meV": null, "huang_rhys_factor": null, "classical_barrier_to_nonradiative_capture_eV": null, "emission_peak_if_radiative_eV": 0.82, "emission_width_at_300_K_eV": 0.15}}, "bader_charges": {"method": "Bader's partition of r²SCAN+rVV10's density in our DFT code, on VASP's structures and spins, in units of e. They are usually much smaller than formal charges.", "by_the_cell's_charge": {"+2": {"guest": 1.53, "nearest_neighbours": [{"element": "S", "count": 6, "mean_charge": -0.81, "in_the_perfect_crystal": -0.66}]}, "+1": {"guest": 1.41, "nearest_neighbours": [{"element": "S", "count": 6, "mean_charge": -0.82, "in_the_perfect_crystal": -0.66}]}, "0": {"guest": 1.44, "nearest_neighbours": [{"element": "S", "count": 6, "mean_charge": -0.84, "in_the_perfect_crystal": -0.66}]}}}, "second_code": {"method": "Our DFT code repeated the stable states in r²SCAN+rVV10 as single points on VASP's structures and spins, with its own PAW files and its own energies of the elements. It then searched each for a lower electronic state, with the spin free and the atoms held. The structures, the band edges, any change in a larger supercell and any hydrogen-like estimate are taken from the first calculation, so those aren't checked.", "levels_above_valence_band": {"(+2/+1)": {"VASP_eV": 0.9, "dft_eV": 0.91, "difference_as_percent_of_the_gap": 0.5}}, "search_by_charge": {"+2": "It found no state more than 0.05 eV lower.", "+1": "It found no state more than 0.05 eV lower.", "0": "It found no state more than 0.05 eV lower."}}}, "HSE06": {"method": {"name": "HSE06 supercell at one k-point, with the atoms relaxed from where r²SCAN+rVV10 left them after a search in PBEsol, and also from where the other hybrid did, and corrected for its size, with r²SCAN+rVV10's changes of energy in a larger supercell of 114 atoms at four k-points", "program": "Our DFT code, after the semilocal runs in VASP 6.6.1, with our own scripts for the search, the relaxations and the size correction", "known_error": "As it's run here, against 9 measured levels of interstitials (all in Si or Ge), this method was 0.13 eV off on average, or 12% of the gap (28% at worst), where guessing mid-gap is 26% off. Any that it didn't find in the gap (2) count as at its edge. That missed our pass mark, since it lacked over a fifth of the levels. It gave no value for 1 more. The tests of the method as it's run here weren't blind: the calculation, and our rules for which values count, were refined after results on those cases had been seen, though nothing was fitted to them."}, "values": {"host_band_gap_eV": 1.35, "stable_charges": null, "transition_levels": [{"charges": "+2/+1", "above_valence_band_eV": 1.05, "below_conduction_band_eV": 0.3}, {"charges": "+1/0", "above_valence_band_eV": null, "below_conduction_band_eV": null}], "capture_of_a_carrier": {"check_of_the_relaxation_energy": {"method": "r²SCAN+rVV10 in VASP, on its own structures, corrected for each cell's size", "in_the_first_supercell_at_one_k_point_eV": 0.08, "in_114_atoms_with_four_k_points_eV": 0.08}, "charge_before": 1, "captures": "hole", "zero_phonon_line_eV": 1.05, "relaxation_energy_eV": 0.06, "mean_phonon_energy_meV": null, "huang_rhys_factor": null, "classical_barrier_to_nonradiative_capture_eV": null, "emission_peak_if_radiative_eV": 0.99, "emission_width_at_300_K_eV": 0.14}}}, "DD-RSH-CAM": {"method": {"name": "DD-RSH-CAM supercell at one k-point, with the atoms relaxed from where r²SCAN+rVV10 left them after a search in PBEsol, and corrected for its size, with r²SCAN+rVV10's changes of energy in a larger supercell of 114 atoms at four k-points", "program": "Our DFT code, after the semilocal runs in VASP 6.6.1, with our own scripts for the search, the relaxations and the size correction", "known_error": "As it's run here, against 9 measured levels of interstitials (all in Si or Ge), this method was 0.23 eV off on average, or 20% of the gap (54% at worst), and mostly too high, where guessing mid-gap is 26% off. Any that it didn't find in the gap (2) count as at its edge. That missed our pass mark, since it lacked over a fifth of the levels. It gave no value for 1 more. The tests of the method as it's run here weren't blind: the calculation, and our rules for which values count, were refined after results on those cases had been seen, though nothing was fitted to them."}, "values": {"host_band_gap_eV": 1.38, "stable_charges": null, "transition_levels": [{"charges": "+2/+1", "above_valence_band_eV": 1.06, "below_conduction_band_eV": 0.31}, {"charges": "+1/0", "above_valence_band_eV": null, "below_conduction_band_eV": null}], "capture_of_a_carrier": {"check_of_the_relaxation_energy": {"method": "r²SCAN+rVV10 in VASP, on its own structures, corrected for each cell's size", "in_the_first_supercell_at_one_k_point_eV": 0.08, "in_114_atoms_with_four_k_points_eV": 0.08}, "charge_before": 1, "captures": "hole", "zero_phonon_line_eV": 1.06, "relaxation_energy_eV": 0.06, "mean_phonon_energy_meV": null, "huang_rhys_factor": null, "classical_barrier_to_nonradiative_capture_eV": null, "emission_peak_if_radiative_eV": 1.0, "emission_width_at_300_K_eV": 0.13}}}}, "agreement": "This defect has no settled list of stable charges in r²SCAN+rVV10, HSE06 or DD-RSH-CAM, so the functionals aren't compared on those, or on whether it has donor or acceptor levels. The one level that can be compared is (+2/+1): r²SCAN+rVV10, HSE06 and DD-RSH-CAM put it 61%, 78% and 77% of the way up their gaps, and differ by 17% of the gap. Levels that aren't settled in r²SCAN+rVV10, HSE06 and DD-RSH-CAM are left out of this comparison, and may differ more. These results aren't independent: the hybrids start from r²SCAN+rVV10's structures and spins, or from each other's, and try no other charge, and r²SCAN+rVV10 takes HSE06's band edges.", "explaining_quantities": {"about": "These are for the first supercell, and the charges that came out stable, except those whose energy is only an estimate. Each functional relaxes from the last one's structure, and stops once it's predicted to gain under 8 meV more (16 in r²SCAN, after its first step), so distances may be a few hundredths of an Å off its own minimum, or still the last one's. One k-point can split bonds that should be equal, by as much as 6% for a soft centre in a narrow gap, and so a splitting of that size doesn't show a real distortion. A guest's move off its site may be false too. Orbitals are Kohn–Sham ones at the supercell's one k-point, which misses the band edges, and count from that functional's own valence-band top with no correction for the cell's charge, so they aren't transition levels. The nearest atoms needn't all be bonded.", "host_band_edges_on_r²SCAN+rVV10's_structure_with_the_mean_potentials_aligned": {"r²SCAN+rVV10": {"valence_band_top_eV": 0.0, "conduction_band_bottom_eV": 1.02}, "HSE06": {"valence_band_top_eV": -0.29, "conduction_band_bottom_eV": 1.19}}, "host_static_permittivity_in_r²SCAN_principal_values": [5.8, 14.8, 14.8], "r²SCAN+rVV10": {"moments_and_shares": "within VASP's atomic spheres", "by_charge": {"+2": {"is_settled": false, "nearest_atoms_Å": {"S": [2.46, 2.46, 2.46, 2.47, 2.47, 2.47]}, "largest_move_of_a_host_atom_Å": 0.07, "the_cell's_moment_μB": 2, "moment_on_the_guest_μB": 1.41, "highest_filled_orbital": {"eV": 0.25, "percent_on_the_guest": 70}, "lowest_empty_orbital": {"eV": 1.14, "percent_on_the_guest": 26}}, "+1": {"is_settled": false, "nearest_atoms_Å": {"S": [2.46, 2.46, 2.47, 2.47, 2.47, 2.47]}, "largest_move_of_a_host_atom_Å": 0.12, "the_cell's_moment_μB": 3, "moment_on_the_guest_μB": 1.64, "highest_filled_orbital": {"eV": 0.86, "percent_on_the_guest": 65}, "lowest_empty_orbital": {"eV": 1.21, "percent_on_the_guest": 9}}, "0": {"is_settled": false, "nearest_atoms_Å": {"S": [2.33, 2.38, 2.43, 2.48, 2.54, 2.57]}, "largest_move_of_a_host_atom_Å": 0.1, "the_cell's_moment_μB": 4, "moment_on_the_guest_μB": 1.58, "highest_filled_orbital": {"eV": 0.97, "percent_on_the_guest": 31}, "lowest_empty_orbital": {"eV": 1.14, "percent_on_the_guest": 8}}}}, "HSE06": {"moments_and_shares": "Hirshfeld's and Voronoi's, in our DFT code", "by_charge": {"+2": {"is_settled": false, "nearest_atoms_Å": {"S": [2.48, 2.48, 2.48, 2.48, 2.49, 2.49]}, "largest_move_of_a_host_atom_Å": 0.08, "the_cell's_moment_μB": 2, "moment_on_the_guest_μB": 1.55, "highest_filled_orbital": {"eV": -0.16, "percent_on_the_guest": 68}, "lowest_empty_orbital": {"eV": 1.69, "percent_on_the_guest": 2}}, "+1": {"is_settled": false, "nearest_atoms_Å": {"S": [2.48, 2.48, 2.48, 2.48, 2.49, 2.49]}, "largest_move_of_a_host_atom_Å": 0.12, "the_cell's_moment_μB": 3, "moment_on_the_guest_μB": 1.68, "highest_filled_orbital": {"eV": 1.13, "percent_on_the_guest": 16}, "lowest_empty_orbital": {"eV": 1.51, "percent_on_the_guest": 1}}, "0": {"is_settled": false, "nearest_atoms_Å": {"S": [2.46, 2.46, 2.49, 2.49, 2.5, 2.51]}, "largest_move_of_a_host_atom_Å": 0.14, "the_cell's_moment_μB": 4, "moment_on_the_guest_μB": 1.63, "highest_filled_orbital": {"eV": 0.89, "percent_on_the_guest": 1}, "lowest_empty_orbital": {"eV": 1.63, "percent_on_the_guest": 5}}}}, "DD-RSH-CAM": {"moments_and_shares": "Hirshfeld's and Voronoi's, in our DFT code", "by_charge": {"+2": {"is_settled": false, "nearest_atoms_Å": {"S": [2.49, 2.48, 2.49, 2.49, 2.49, 2.49]}, "largest_move_of_a_host_atom_Å": 0.09, "the_cell's_moment_μB": 2, "moment_on_the_guest_μB": 1.58, "highest_filled_orbital": {"eV": -0.31, "percent_on_the_guest": 39}, "lowest_empty_orbital": {"eV": 1.69, "percent_on_the_guest": 2}}, "+1": {"is_settled": false, "nearest_atoms_Å": {"S": [2.49, 2.49, 2.49, 2.49, 2.49, 2.49]}, "largest_move_of_a_host_atom_Å": 0.12, "the_cell's_moment_μB": 3, "moment_on_the_guest_μB": 1.65, "highest_filled_orbital": {"eV": 1.11, "percent_on_the_guest": 8}, "lowest_empty_orbital": {"eV": 1.52, "percent_on_the_guest": 1}}, "0": {"is_settled": false, "nearest_atoms_Å": {"S": [2.46, 2.47, 2.5, 2.5, 2.51, 2.51]}, "largest_move_of_a_host_atom_Å": 0.15, "the_cell's_moment_μB": 4, "moment_on_the_guest_μB": 1.65, "highest_filled_orbital": {"eV": 0.82, "percent_on_the_guest": 2}, "lowest_empty_orbital": {"eV": 1.63, "percent_on_the_guest": 4}}}}}, "structure": {"host": {"relaxed_in": "r²SCAN+rVV10", "relaxed_by": "our DFT code", "cell": {"a": 3.173, "c": 12.436}, "sites": [["Mo", "2c", "1/3", "2/3", 0.25], ["S", "4f", "1/3", "2/3", 0.6249]], "starting_structure": "a measured one from the Crystallography Open Database"}, "defect_in_r²SCAN+rVV10": {"supercell_vectors_Å": [[9.52, 0.0, 0.0], [4.76, 8.244, 0.0], [0.0, 0.0, 12.436]], "the_16_nearest_atoms_from_the_guest_by_charge_Å": {"+2, not settled": [["S", 0.0, 1.85, -1.62], ["S", 0.0, -1.85, 1.62], ["S", -1.61, 0.93, 1.62], ["S", 1.61, -0.93, -1.62], ["S", 1.61, 0.93, 1.62], ["S", -1.61, -0.93, -1.62], ["Mo", 0.0, 1.85, 3.17], ["Mo", -1.6, -0.92, 3.17], ["Mo", 1.6, -0.93, 3.17], ["Mo", 0.0, -1.85, -3.17], ["Mo", 1.6, 0.92, -3.17], ["Mo", -1.6, 0.92, -3.17], ["S", -3.17, -1.83, 1.6], ["S", 3.17, 1.83, -1.6], ["S", -3.18, 1.83, -1.6], ["S", 3.18, -1.83, 1.6]], "+1, not settled": [["S", 0.0, 1.81, -1.67], ["S", 0.0, -1.81, 1.67], ["S", -1.57, 0.91, 1.67], ["S", 1.57, -0.91, -1.67], ["S", 1.58, 0.91, 1.67], ["S", -1.58, -0.91, -1.67], ["Mo", 0.0, 1.86, 3.22], ["Mo", 1.61, -0.93, 3.22], ["Mo", -1.61, 0.93, -3.22], ["Mo", 0.0, -1.86, -3.22], ["Mo", -1.61, -0.93, 3.22], ["Mo", 1.62, 0.93, -3.22], ["S", -3.17, -1.83, 1.62], ["S", -3.17, 1.83, -1.62], ["S", 3.17, 1.82, -1.62], ["S", 3.17, -1.83, 1.62]], "0, not settled": [["S", -1.6, 0.85, -1.46], ["S", 1.71, 0.88, -1.41], ["S", 0.04, -1.99, -1.4], ["S", 0.03, 1.73, 1.78], ["S", -1.53, -0.97, 1.79], ["S", 1.59, -0.97, 1.77], ["Mo", 0.04, 1.77, -2.98], ["Mo", -1.58, -1.03, -2.98], ["Mo", 1.64, -1.02, -2.96], ["Mo", -1.57, 0.87, 3.36], ["Mo", 1.64, 0.86, 3.34], ["S", 0.04, 3.59, -1.41], ["Mo", 0.04, -1.92, 3.35], ["S", -3.15, -1.94, -1.41], ["S", -3.14, 1.76, 1.77], ["S", 3.22, -1.93, -1.4]]}}}, "notes": {"on all the methods": ["Charges from +4 to −2 were calculated, in a supercell of 54 atoms whose images lie 9.5 Å apart. There, at one mean-value k-point, away from Γ, VASP relaxed 120 defect structures with PBEsol, and then, with r²SCAN+rVV10, the best at each charge that the defect held. A relaxation stops, often at its first step in the second functional, once it is predicted to gain under 4 meV more in the first or 8 meV in the second (16 after its first step), and that gain is counted. One that runs out of steps may have up to 50 meV left. The size correction (after Kumagai and Oba) uses a static permittivity of 5.8 to 14.8 by axis. That correction takes the crystal as uniform, and served for the search's comparisons of sites, structures and spins in PBEsol and r²SCAN+rVV10, and for relaxation energies. For the formation energies and levels it was then replaced, in each functional and supercell, by a like correction for a Gaussian charge in a stack of dielectric slabs, one for each layer, with 0.7 Å of vacuum between them and the same overall permittivities. That includes a dipole across the nearest gap between layers, whose size was matched to the far atoms' potentials. None of the tests against measurements used the slabs. Of the structures in PBEsol, 84 began from random places, at charges of +4, +3, +2, +1, 0, −1 and −2, and two of these came to no usable end. Where PBEsol left other forms near the best there, the lowest few were relaxed in r²SCAN+rVV10 too. Last, three in PBEsol began from the best structure of a nearby charge. That stage, with its finds carried to nearby charges, lowered the first supercell's own state by 0.06 eV at 0.", "Only its likeliest places and some random ones were calculated, so a lower one may have been missed.", "A guest that takes a host atom's site, and leaves that atom between the others, can count as this defect too, but the search often misses such forms. The values aren't compared with those of the two as separate defects, which may cost less.", "Only the nearest neighbours are listed, so longer bonds may be left out.", "Every value leaves out spin–orbit coupling, which in r²SCAN+rVV10 hardly changes the host's gap.", "The host was relaxed with its symmetry kept. On a coarser k-mesh that both codes took, VASP's gap with the supercell's PAW files differs from our DFT code's in HSE06 by +0.013 eV (+0.9%), and in DD-RSH-CAM by +0.011 eV (+0.7%).", "DD-RSH-CAM's share of exact exchange comes from the electronic permittivity in r²SCAN, and wasn't made self-consistent. Fitted to the screening in the random-phase approximation on r²SCAN's bands, its inverse range is 1.39 Å⁻¹.", "The search can still miss a lower structure. In 91 settled defects of a random sample, twelve further random starting structures at each charge that they held lowered the least energy at some Fermi level by over 0.1 eV in 11, in r²SCAN's first supercell. The median of those falls was 0.4 eV (17% of the gap), and the largest 1.9 eV. Counting unstable charges too, 27 of 424 states fell by over 0.1 eV. This record's values include no such further random structures.", "At a charge of 0, the stage with random starts replaced the search's earlier state, for a gain of under 0.5 eV. That earlier state didn't go on to any larger supercell or hybrid, where it could be the lower. ", "To scale any error here, 0.1 eV is 6.8% of this crystal's gap in HSE06. The tests and other runs of ours that the methods' notes cite mostly used earlier builds of the programs."], "on r²SCAN+rVV10": ["Aligned by the mean electrostatic potential, HSE06's valence-band top lies 0.29 eV below r²SCAN+rVV10's, and its conduction-band bottom 0.17 eV above r²SCAN+rVV10's, whose gap is 1.02 eV with the supercell's settings. Unless it is said below, a deep level stays put while those edges move, so its depth changes by that edge's shift.", "With r²SCAN+rVV10, VASP also relaxed the states that are stable or nearly so in a larger supercell, of 114 atoms whose images lie 13.8 Å apart, and corrected them likewise. That changed their energies by −0.01 eV at +3, −0.04 eV at +2, −0.09 eV at +1 and −0.15 eV at −1. In that cell they and the perfect crystal were last relaxed with four k-points in place of one, which by itself changed their energies by up to 0.01 eV, except that a state with a trapped or a widely spread carrier kept one, and takes that change from a state without it. One more state was run in that cell, but at a charge of 0, a carrier that was held in the first cell didn't stay localised there by our test, which can be too strict, so its energy is less sure. The results include those changes, while the structures and the relaxation that follows a capture are the first cell's. Any other charge takes the change of the nearest one that was repeated. Counting from the valence-band top, the first cell alone gave (+2/+1) at 0.95 eV; (+1/0) at 1.38 eV. Not all of that is settled.", "It isn't known whether the defect can turn negative.", "At a charge of +2, with two unpaired electrons and 71% of the atoms' spin on one Ti, it has 6 S at 2.46 Å. At a charge of +1, with three unpaired electrons and 58% of the atoms' spin on one Ti, it has 6 S at 2.47 Å. At a charge of 0, with four unpaired electrons and 44% of the atoms' spin on one Ti, it has 6 S at 2.33 to 2.57 Å.", "From its element at 0 K, whatever else that would form, it costs 1.96 eV less.", "At a charge of +1 the defect can capture a hole from the valence-band top, which frees 0.90 eV. The atoms then move, by 1.9 amu^½ Å in mass-weighted distance, and give 0.08 eV to phonons, so the emission peaks at 0.82 eV. They relax too little within the cell for the phonons' energy to be told from noise, but by a classical estimate the band is 0.15 eV wide at half its height at 300 K. As it came, that energy is 30 meV, for a Huang–Rhys factor of 2.6, which is only for information. The two states' parabolas cross 2.2 eV up, which is the classical barrier to capture without light. Any error in HSE06's gap passes into these energies. This isn't the light of a transition within Ti's own d or f shells, which wasn't calculated. With so little relaxation the barrier can't be told from noise either. In our tests of an earlier version of this method in GaN, emission peaks were 0.15 to 0.9 eV too low, or 4 to 26% of its gap.", "Each layer's mean position in its plane was held, since in a supercell one defect can make whole layers slide, as it couldn't in a large crystal. Where Ti has a partly filled d or f shell, its levels are less sure, since r²SCAN misplaces such a shell. The spin isn't settled, since in the first supercell, with two unpaired electrons the charge of 0 lies only about 0.08 eV higher than with four.", "At a charge of 0 the larger supercell gave no usable energy for its lowest state, so that charge's energy and levels aren't settled. That charge may be the lowest in mid-gap, so the energy there isn't settled.", "These numbers aren't settled, and are only for information. The charges that came out stable are +2, +1 and 0. With the Fermi level at the valence-band top, the formation energy came out at 3.32 eV at a charge of 0 and 6.92 eV at −2. Counted from the valence-band top, the runs put the level (+1/0) at 1.35 eV. In mid-gap the formation energy came out at 2.55 eV.", "With the Fermi level at the valence-band top, the formation energy is 2.15 eV at a charge of +4. By these runs that charge is never stable, and in a larger cell the defect may not keep it.", "At a charge of −1, where it isn't stable, the last carriers may be the band's own, which only so small a cell holds near the defect. The size correction reaches 1.8 eV in the first supercell, so the energy at a charge of +3 is less sure.", "The chemical potentials rest on energies at 0 K in r²SCAN+rVV10, by our DFT code, of the elements, the host and any competing phases, each relaxed within its symmetry and searched for lower magnetic states in small cells. Those phases were picked from lists of known and predicted crystals by earlier calculations and learned potentials' estimates, so one may have been missed. Unmeasured cells that seem to be only the host with a little of the guest weren't counted.", "The potentials depend on a compound of which our lists have no measured structure. If it isn't really so stable, the defect would usually cost less."], "on HSE06": ["Our DFT code then relaxed the perfect cell and nine of the defect's structures in HSE06, on the same lattice but without dispersion forces. The perfect cell's atoms moved by up to 0.02 Å, which gained 0.14 eV, and the defect's structures were given the same moves beforehand. The valence-band top and the gap of 1.35 eV are HSE06's by our DFT code for the crystal's own cell, whose atoms were relaxed likewise, but on a k-mesh and with its symmetry kept. That narrowed the gap by 0.13 eV.", "The study in r²SCAN has these doubts. At a charge of 0 the larger supercell gave no usable energy for its lowest state, so that charge's energy and levels aren't settled. That charge may be the lowest in mid-gap, so the energy there isn't settled. The hybrid started only from its structures and what those became in the other hybrid, so a level beside a charge of 0 isn't settled here either.", "A carrier is widely spread in the hybrid. Such an electron's level is less sure, and for interstitial 3d metals in Si has come out too shallow.", "At each structure's end our DFT code searched for a lower electronic state, with the net spin free. The atoms were held in that search, so it can miss a state that is lower only once they have moved. At a charge of +4 it found a state 0.13 eV lower, with a net moment of 0.0 μB, which isn't counted, since a carrier is in a band or a wide orbital there, which gains too much by exchange with itself in so small a cell.", "At a charge of −2 the defect was also relaxed from the structure and spin that it has in DD-RSH-CAM, which gave the state that counts, whose gain on relaxing is from there.", "With r²SCAN+rVV10, VASP also relaxed the states that are stable or nearly so in a larger supercell, of 114 atoms whose images lie 13.8 Å apart, and corrected them likewise. That changed their energies by −0.01 eV at +3, −0.04 eV at +2, −0.09 eV at +1 and −0.15 eV at −1. In that cell they and the perfect crystal were last relaxed with four k-points in place of one, which by itself changed their energies by up to 0.01 eV, except that a state with a trapped or a widely spread carrier kept one, and takes that change from a state without it. One more state was run in that cell, but at a charge of 0, a carrier that was held in the first cell didn't stay localised there by our test, which can be too strict, so its energy is less sure. HSE06 wasn't run in that cell, and its energies at those charges are given the same changes. Any other charge takes the change of the nearest one that was repeated.", "As the Fermi level rises through the gap, the defect's charge seems to go from +2 to +1, then 0. (+2/+1) lies 1.05 eV above the valence-band top and 0.30 eV below the conduction-band bottom. (+1/0) isn't settled, and came out 1.09 eV above the valence-band top and 0.25 eV below the conduction-band bottom. No negative state was found to be stable in the gap (though the crossing (0/−2) lies only 0.13 eV inside the conduction band).", "Counting from the valence-band top, the study from r²SCAN+rVV10's energies, in HSE06's gap of 1.48 eV on r²SCAN's structure, has (+2/+1) at 0.90 eV; (+1/0) at 1.35 eV. Not all of that study's levels are settled.", "At a charge of +2, with two unpaired electrons and 76% of the atoms' spin on one Ti, it has 6 S at 2.48 Å. At a charge of +1, with three unpaired electrons and 53% of the atoms' spin on one Ti, it has 6 S at 2.48 Å. At a charge of 0, with four unpaired electrons and 37% of the atoms' spin on one Ti, it has 6 S at 2.46 to 2.51 Å.", "The defect's own relaxation in HSE06 gained 0.02 eV at +4, 0.01 eV at +3, 0.01 eV at +2, 0.01 eV at +1, 0.30 eV at 0, 0.06 eV at −1 and 0.02 eV at −2. At a charge of 0 a carrier has a wide orbital, which in so small a cell gains up to 0.13 eV too much by exchange with itself, so it may be bound that much less.", "At a charge of +1 the defect can capture a hole from the valence-band top, which frees 1.05 eV. The atoms then move, by 1.5 amu^½ Å in mass-weighted distance, and give 0.06 eV to phonons, so the emission peaks at 0.99 eV. They relax too little within the cell for the phonons' energy to be told from noise, but by a classical estimate the band is 0.14 eV wide at half its height at 300 K. As it came, that energy is 33 meV, for a Huang–Rhys factor of 1.9, which is only for information. The two states' parabolas cross 3.8 eV up, which is the classical barrier to capture without light. Any error in HSE06's gap passes into these energies. This isn't the light of a transition within Ti's own d or f shells, which wasn't calculated. With so little relaxation the barrier can't be told from noise either. This hybrid's light, as it's calculated here, wasn't checked against measurement.", "Each layer's mean position in its plane was held, since in a supercell one defect can make whole layers slide, as it couldn't in a large crystal. Where Ti has a partly filled d or f shell, its levels are less sure, since its starting structures and spins come from semilocal functionals, and a hybrid too can misplace such a shell."], "on DD-RSH-CAM": ["Our DFT code then relaxed the perfect cell and eight of the defect's structures in DD-RSH-CAM, on the same lattice but without dispersion forces. The perfect cell's atoms moved by up to 0.02 Å, which gained 0.14 eV, and the defect's structures were given the same moves beforehand. The valence-band top and the gap of 1.38 eV are DD-RSH-CAM's by our DFT code for the crystal's own cell, whose atoms were relaxed likewise, but on a k-mesh and with its symmetry kept. That narrowed the gap by 0.11 eV. DD-RSH-CAM's share of exact exchange falls from 100% at short range to 8% at long range, which is the inverse of the crystal's electronic permittivity, and is half way between at 0.3 Å. Where a band edge is made of d levels whose shell isn't full, DD-RSH-CAM's gap can be far too wide: by 1 to 3 eV in the monoxides from MnO to NiO (Liu et al., 2020, J. Phys.: Condens. Matter 32, 015502). In our tests it is 0.7 eV too wide in TiO₂, whose shell is empty, and in LiCoO₂, whose cobalt has no moment, it is 6.5 eV where HSE06 gives 4.2.", "The study in r²SCAN has these doubts. At a charge of 0 the larger supercell gave no usable energy for its lowest state, so that charge's energy and levels aren't settled. That charge may be the lowest in mid-gap, so the energy there isn't settled. The hybrid started only from its structures, so a level beside a charge of 0 isn't settled here either.", "A carrier is widely spread in the hybrid. Such an electron's level is less sure, and for interstitial 3d metals in Si has come out too shallow.", "At each structure's end our DFT code searched for a lower electronic state, with the net spin free. The atoms were held in that search, so it can miss a state that is lower only once they have moved. At a charge of +4 it found a state 0.23 eV lower, with a net moment of 0.0 μB, which isn't counted, since a carrier is in a band or a wide orbital there, which gains too much by exchange with itself in so small a cell. At a charge of −2 the state that counts is that search's, with two unpaired electrons, and lies 0.06 eV below the state with four unpaired electrons from which the search began, which is part of its gain on relaxing.", "With r²SCAN+rVV10, VASP also relaxed the states that are stable or nearly so in a larger supercell, of 114 atoms whose images lie 13.8 Å apart, and corrected them likewise. That changed their energies by −0.01 eV at +3, −0.04 eV at +2, −0.09 eV at +1 and −0.15 eV at −1. In that cell they and the perfect crystal were last relaxed with four k-points in place of one, which by itself changed their energies by up to 0.01 eV, except that a state with a trapped or a widely spread carrier kept one, and takes that change from a state without it. One more state was run in that cell, but at a charge of 0, a carrier that was held in the first cell didn't stay localised there by our test, which can be too strict, so its energy is less sure. DD-RSH-CAM wasn't run in that cell, and its energies at those charges are given the same changes. Any other charge takes the change of the nearest one that was repeated.", "As the Fermi level rises through the gap, the defect's charge seems to go from +2 to +1, then 0. (+2/+1) lies 1.06 eV above the valence-band top and 0.31 eV below the conduction-band bottom. (+1/0) isn't settled, and came out 1.08 eV above the valence-band top and 0.30 eV below the conduction-band bottom. No negative state was found to be stable in the gap (though the crossing (0/−2) lies only 0.07 eV inside the conduction band).", "Counting from the valence-band top, the study from r²SCAN+rVV10's energies, in HSE06's gap of 1.5 eV, has (+2/+1) at 0.90 eV; (+1/0) at 1.35 eV. That puts (+2/+1) 0.58 eV and (+1/0) 0.13 eV below HSE06's conduction-band bottom. Not all of that study's levels are settled.", "At a charge of +2, with two unpaired electrons and 77% of the atoms' spin on one Ti, it has 6 S at 2.49 Å. At a charge of +1, with three unpaired electrons and 51% of the atoms' spin on one Ti, it has 6 S at 2.49 Å. At a charge of 0, with four unpaired electrons and 34% of the atoms' spin on one Ti, it has 6 S at 2.46 to 2.51 Å.", "The defect's own relaxation in DD-RSH-CAM gained 0.02 eV at +4, 0.01 eV at +3, 0.01 eV at +2, 0.03 eV at +1, 0.30 eV at 0, 0.09 eV at −1 and 0.72 eV at −2. At a charge of 0 a carrier has a wide orbital, which in so small a cell gains up to 0.16 eV too much by exchange with itself, so it may be bound that much less.", "At a charge of +1 the defect can capture a hole from the valence-band top, which frees 1.06 eV. The atoms then move, by 1.4 amu^½ Å in mass-weighted distance, and give 0.06 eV to phonons, so the emission peaks at 1.00 eV. They relax too little within the cell for the phonons' energy to be told from noise, but by a classical estimate the band is 0.13 eV wide at half its height at 300 K. As it came, that energy is 34 meV, for a Huang–Rhys factor of 1.7, which is only for information. The two states' parabolas cross 4.3 eV up, which is the classical barrier to capture without light. Any error in DD-RSH-CAM's gap passes into these energies. This isn't the light of a transition within Ti's own d or f shells, which wasn't calculated. With so little relaxation the barrier can't be told from noise either. This hybrid's light, as it's calculated here, wasn't checked against measurement.", "Each layer's mean position in its plane was held, since in a supercell one defect can make whole layers slide, as it couldn't in a large crystal. Where Ti has a partly filled d or f shell, its levels are less sure, since its starting structures and spins come from semilocal functionals, and a hybrid too can misplace such a shell."]}, "run_times": ["HSE06 single point, with a search for lower states, in our DFT code, 2 runs (54 to 55 atoms): 173 to 378 s each on 8 vCPUs (AMD EPYC).", "HSE06 relaxation, with a search for lower states, in our DFT code, 10 runs (54 to 55 atoms): 100 to 6,631 s each on 8 vCPUs (AMD EPYC, Intel Xeon).", "HSE06 band edges of the host in our DFT code, 2 runs (6 atoms): 11 to 12 s each on 16 vCPUs (AMD EPYC, Intel Xeon).", "HSE06 relaxation of the host's own cell in our DFT code (6 atoms): 13 s on 8 vCPUs (AMD EPYC).", "DD-RSH-CAM single point, with a search for lower states, in our DFT code, 2 runs (54 to 55 atoms): 247 to 606 s each on 8 vCPUs (AMD EPYC, Intel Xeon).", "DD-RSH-CAM relaxation, with a search for lower states, in our DFT code, 10 runs (54 to 55 atoms): 138 to 10,964 s each on 8 vCPUs (AMD EPYC, Intel Xeon).", "DD-RSH-CAM band edges of the host in our DFT code, 2 runs (6 atoms): 12 to 15 s each on 16 vCPUs (AMD EPYC, Intel Xeon).", "DD-RSH-CAM relaxation of the host's own cell in our DFT code (6 atoms): 11 s on 8 vCPUs (AMD EPYC).", "HSE06 single point of a reference in our DFT code (2 atoms): 21 s on 8 vCPUs (AMD EPYC).", "r²SCAN+rVV10 single point, with a search for lower states, in our DFT code, 4 runs (54 to 55 atoms): 58 to 138 s each on 8 vCPUs (AMD EPYC, Intel Xeon).", "r²SCAN+rVV10 single point of a reference in our DFT code (2 atoms): 7 s on 8 vCPUs (AMD EPYC)."]}